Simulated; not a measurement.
{"formula": "SnBSe3", "space_group": "P1", "property": "lattice thermal conductivity", "of": {"temperature_K": 600}, "method": {"name": "the phonons' Boltzmann equation with three-phonon, four-phonon and isotope scattering, and wave-like tunnelling between branches, on forces from r²SCAN+rVV10", "program": "The DFT code, phono3py 4.13 and FourPhonon 1.3, with our own scripts for the force constants", "known_error": "In our test of r²SCAN near 300 K on 7 crystals with such strongly damped phonons, it was typically a factor of 1.4 from the measured value, and mostly too low."}, "notes": ["The crystal is taken as perfectly ordered, and any mixing of its elements on one kind of site, as in a solid solution, would usually lower the conductivity, and greatly if their masses differ widely.", "The conductivity is a mean over directions, for the perfect lattice as it is at 0 K, whether or not that survives to this temperature.", "The force constants were fitted to the forces in 296 randomly displaced supercells, with Born charges found by perturbation theory with r²SCAN.", "The strongest bonds set the cubic forces' share, which says little of a loosely held atom.", "The carriers' medians are weighted by the heat that each mode carries, and that of the free path needn't be the product of the other two. These medians follow whichever modes still carry the heat, so more scattering can raise them.", "The carriers' speed along a direction is only its part that way, and the figures that name no direction are of the mean.", "Branches are counted from the lowest at each wavevector.", "The phonons' mesh has 891 wavevectors, and a listed mode's share of the heat is that of all its equivalent wavevectors together. The modes nearest Γ also stand for the longer waves that the mesh misses, so their shares, and those of the lowest frequencies, depend on the mesh. The four-phonon rates are sampled at random, so the lifetime and share of a mode that is scattered mostly that way can be far off.", "Tunnelling between branches is in the conductivity, and is left out of the shares of the heat and of the medians.", "An element's sites are numbered in the order in which the structure lists them.", "Wavevectors q are in the reciprocal axes of the conventional cell.", "The values leave out spin–orbit coupling."], "caution": "Some of these results are doubtful; see the notes after them.", "values": {"conductivity_W_per_m_K": 0.62, "conductivity_by_axis_W_per_m_K": {"a": 0.9, "b": 0.51, "c": 0.56}, "principal_conductivities_W_per_m_K": [0.43, 0.53, 0.9], "isotopically_pure_conductivity_W_per_m_K": 0.63, "conductivity_in_100_nm_grains_W_per_m_K": 0.52, "conductivity_by_axis_within_one_100_nm_grain_W_per_m_K": {"a": 0.75, "b": 0.44, "c": 0.47}, "frequency_below_which_heat_is_carried_in_100_nm_grains_cm-1": {"50%": 28, "90%": 154}, "percent_of_heat_by_the_lowest_three_branches_in_100_nm_grains": 82, "lattice_thermal_diffusivity_mm2_per_s": 0.38, "isochoric_heat_capacity_MJ_per_m3_K": 1.62, "heat_carriers": {"median_free_path_nm": 16, "median_speed_km_per_s": 1.8, "median_lifetime_ps": 8.1, "percent_of_heat_capacity_that_carries_half_the_heat": 0.4}, "heat_carriers_along_the_best_direction": {"median_speed_km_per_s": 1.5, "median_lifetime_ps": 8.1, "percent_of_heat_capacity_that_carries_half_the_heat": 0.23}, "heat_carriers_along_the_worst_direction": {"median_speed_km_per_s": 1.1, "median_lifetime_ps": 8.8, "percent_of_heat_capacity_that_carries_half_the_heat": 0.26}, "frequency_below_which_heat_is_carried_cm-1": {"50%": 23, "90%": 113}, "percent_of_heat_by_frequency_cm-1": {"0 to 25": 54, "25 to 50": 32, "50 to 75": 2, "75 to 100": 2, "100 to 125": 1, "125 to 150": 1, "150 to 175": 2, "175 to 200": 1, "200 to 225": 1, "over 225": 4}, "percent_of_heat_by_branch": {"1": 23, "2": 31, "3": 32, "4": 1, "5": 1, "6": 1, "7 to 30": 12}, "modes_that_carry_the_most_heat": [{"branch": 3, "at": "q = (1/11, 0, −1/9)", "equivalent_wavevectors": 2, "frequency_cm-1": 23, "speed_km_per_s": 3.8, "lifetime_ps": 24, "percent_of_heat": 5.0}, {"branch": 2, "at": "q = (0, 1/9, 0)", "equivalent_wavevectors": 2, "frequency_cm-1": 10, "speed_km_per_s": 2.5, "lifetime_ps": 34, "percent_of_heat": 3.2}, {"branch": 3, "at": "q = (1/11, −1/9, 0)", "equivalent_wavevectors": 2, "frequency_cm-1": 21, "speed_km_per_s": 3.1, "lifetime_ps": 15, "percent_of_heat": 2.1}, {"branch": 3, "at": "q = (0, 1/9, 0)", "equivalent_wavevectors": 2, "frequency_cm-1": 17, "speed_km_per_s": 2.9, "lifetime_ps": 16, "percent_of_heat": 1.9}, {"branch": 3, "at": "q = (1/11, 1/9, −1/9)", "equivalent_wavevectors": 2, "frequency_cm-1": 27, "speed_km_per_s": 3.8, "lifetime_ps": 11, "percent_of_heat": 1.9}, {"branch": 2, "at": "q = (1/11, 0, −1/9)", "equivalent_wavevectors": 2, "frequency_cm-1": 13, "speed_km_per_s": 2.1, "lifetime_ps": 27, "percent_of_heat": 1.8}, {"branch": 3, "at": "q = (1/11, 0, 0)", "equivalent_wavevectors": 2, "frequency_cm-1": 23, "speed_km_per_s": 4.0, "lifetime_ps": 8.1, "percent_of_heat": 1.8}, {"branch": 1, "at": "q = (0, 0, 1/9)", "equivalent_wavevectors": 2, "frequency_cm-1": 7, "speed_km_per_s": 1.6, "lifetime_ps": 41, "percent_of_heat": 1.5}], "heat_capacity_weighted_anharmonic_linewidth_percent_of_frequency": 6.3, "cubic_forces_at_classical_thermal_displacements_percent_of_harmonic": 24, "four_phonon_percent_of_heat_carrying_phonons_scattering": 16, "tunnelling_percent_of_conductivity": 24}, "structure": {"cell": {"a": 6.45, "b": 6.725, "c": 6.816, "alpha": 97.11, "beta": 115.79, "gamma": 105.38}, "sites": [["Sn", "1a", 0, 0, 0], ["Sn", "1a", 0.4693, 0.5742, 0.3275], ["B", "1a", 0.3356, 0.3229, 0.8059], ["B", "1a", 0.8563, 0.3913, 0.7719], ["Se", "1a", 0.0042, 0.6631, 0.6865], ["Se", "1a", 0.4182, 0.654, 0.8976], ["Se", "1a", 0.4679, 0.2164, 0.0933], ["Se", "1a", 0.4722, 0.2446, 0.5972], ["Se", "1a", 0.9563, 0.1648, 0.6336], ["Se", "1a", 0.9803, 0.4548, 0.1128]], "relaxed_in": "r²SCAN+rVV10", "starting_structure": "a calculated one from the Alexandria database"}, "ground_state": {"method": "r²SCAN+rVV10", "program": "dft", "energy_above_hull_meV_per_atom": 121, "magnetic_order": "none"}, "notes_on_the_results": {"notes": ["The direction of the lowest principal value lies 34° from the normal to a and b.", "The conductivity would be 15% higher without four-phonon scattering, and unchanged in the relaxation-time approximation.", "Our own correction for the longest sound waves, which phono3py's mesh samples poorly, gives 13% of the conductivity.", "The grains' walls are taken to scatter every phonon. The conductivity in grains includes 0.15 W/(m K) of tunnelling, which was calculated again with the walls' scattering added to the modes' widths. The values by axis within one grain include tunnelling.", "Tunnelling isn't calculated again for the mean values without four-phonon scattering and with one isotope of each element, but is held at 0.15 W/(m K).", "By the fitted force constants, the lowest optical mode at Γ is 49 cm⁻¹, with 74% of its kinetic energy on Sn (45% on Sn1 and 28% on Sn2) and 26% on Se; and the lowest mode of the waves that double the cell, at q = (1/2, 0, 1/2), is 20 cm⁻¹, moving the atoms mostly along b, with 57% of its kinetic energy on Se (17% on Se6 and 11% on Se3) and 41% on Sn (22% on Sn1 and 20% on Sn2). Under 40 cm⁻¹ the fit can be off by tens of cm⁻¹, and can hide a weak instability. A mode can be low because its atoms are heavy, so these shares needn't show which atom is held most loosely.", "At 600 K its phonons are strongly damped. Heat then also shifts their frequencies, which is left out, and can change the value by a third or more.", "A separate calculation of its harmonic spectrum, by frozen waves, found no imaginary mode at its own wavevectors.", "The remaining notes are on the crystal's structure and ground state.", "At its size, the gap in r²SCAN+rVV10 is typically 20 to 40% too narrow, by our tests, and can be under half the real one."]}, "run_times": {"this_property": ["Drawing of randomly displaced supercells: 2 s on 4 vCPUs (Intel Xeon).", "r²SCAN+rVV10 single point, 296 runs: from 7 s (30 atoms, 9 k-points) to 48 s (50 atoms, 12 k-points) on 16 vCPUs, summing to 89 min.", "r²SCAN+rVV10 single point, 4 runs (30 atoms, 2×2×2 k-mesh): 29 to 37 s each on 4 vCPUs (Intel Xeon), summing to 2.2 min.", "r²SCAN DFPT permittivity and Born charges with their ground state (10 atoms, 100 k-points, further k-points of its own for the field's response): 2.0 min on 16 vCPUs (Intel Xeon).", "phono3py and FourPhonon, phonon Boltzmann transport with three-phonon scattering and randomly sampled four-phonon processes, after a fit of force constants to given forces (10 atoms, 891 three-phonon q-points): 13 min on 16 vCPUs (Intel Xeon).", "Together these used 28 vCPU-hours."]}}